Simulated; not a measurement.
{"material": "amorphous La₂Si₂O₇", "defect": "H in place of O", "method": "These results are calculated by density functional theory, in the hybrid HSE06 unless a key names another functional. The film is modelled by 6 periodic cells, with no surface, which were chosen from 8 for a low energy, a wide gap and few dangling bonds. First the learned potential PET-MAD-S 1.6 quenched them from the melt at about 70 K/ps, with springs to keep hot anions from pairing. r²SCAN then aged each by keeping whichever of over 100 local disturbances lowered it, and r²SCAN+rVV10 relaxed it to zero stress. Plain r²SCAN then relaxed its atoms once more. Each site is a random O atom of a cell. The film only relaxes about the defect, and isn't melted or annealed with it, so an impurity that was there during growth may be bonded otherwise. Our plane-wave PAW DFT code relaxed each charge at fixed volume and spin, first in r²SCAN (500 eV) from distorted starts and from the neighbouring charges' structures, and then in HSE06 (450 eV) from the best of those, at Γ. Spin–orbit coupling and zero-point motion are left out. Charged cells have Kumagai and Oba's correction, and vertical levels that of Gake et al., both in our own code, with the film's dielectric constants from perturbation theory in r²SCAN, at Γ in one to three of its cells.", "known_error": "In our tests, mostly on vacancies, H and main-group guests in oxides and nitrides, a site's thermodynamic level in HSE06 moved by 0.05 eV in VASP at the same structures (root mean square), by 0.2 in a cell four times as large, and by 0.2 with 60% more starts, which moved a mean of six sites by 0.1. Most hardly moved, and a few by 1 eV or more. Those starts moved HSE06's vertical levels by 0.4 eV, and formation energies in both HSE06 and r²SCAN by 0.2, apart from two sites in Si₃N₄. Where we compared them, HSE06's gaps of such cells lay from about 1.5 eV under measured ones (SiO₂ and AlN) to about 1 over (Nb₂O₅), so whether a level near an edge is in a real film's gap isn't settled.", "check_against_measurements": "In HSE06, eleven vertical levels in amorphous oxides were 0.9 eV from measured absorption, photoemission and detrapping energies (root mean square), which misses our bar of 0.6, though an absorption also has the attraction that these leave out. The error in a change was 1.2 eV, against 2.1 for predicting none. HSE06's thermodynamic levels in two silicate glasses failed against redox potentials in melts: under 80% of pairs were in order, and changes were worse than predicting none. A melt compensates each charge and these cells don't, and the errors follow the defect's charge, by about 1 eV for each unit.", "definitions": "A level is the Fermi level at which two relaxed charges are equal in energy, whatever barrier lies between them. A vertical level keeps the atoms of its first charge, and has no attraction between electron and hole. Each method's edges are its own highest filled and lowest empty levels of the same cell with nothing added. They can be tail states, and they and the film's own traps can lie on the miscoordinated atoms that a fast quench leaves. U is the level at which a charge gains an electron less that at which it loses one. It is given only at sites where every carrier is on or beside the defect, so its mean needn't be the difference of the mean levels. A carrier counts as spread if under about half of it lies in a sphere of 15 atoms' volume. So small a cell can't hold a shallow, hydrogen-like state. A state with no unpaired electron is spin-restricted. Each method has its own state of each charge, which is the lowest that it found, except that one with a spread carrier has to be 0.7 eV lower to count, and one with a carrier trapped elsewhere 0.5 eV. Charges that weren't tried can be lower, as the film itself can trap further carriers. A bond is any contact within 0.45 Å of the covalent radii's sum that no third atom bridges at over 80°. Formation energies have the Fermi level at the method's own valence edge, and exchange atoms with H₂ molecules and O₂ molecules. They leave out what the glass itself gained, where undoing the defect shows a gain. An atom's spin or share is that in its Voronoi cell.", "charges_tried": ["+1", "0", "−1"], "site": "5 of 6", "place_angstrom": [4.75, 5.94, 8.18], "bonds_of_the_O_that_was_there_in_r2scan": "Si at 1.63, La at 2.46, La at 2.56, La at 2.71 Å", "the_host_cells_atoms_by_number_of_bonds_in_r2scan": {"La": {"7": 4, "8": 13, "9": 3}, "O": {"2": 2, "3": 37, "4": 31}, "Si": {"4": 20}}, "structure_before_relaxing_made_from_the_r2scan_host": {"lattice_angstrom": [[11.786, 0.058, 0.11], [0.051, 11.281, -0.24], [0.107, -0.241, 11.636]], "positions_angstrom": {"La1": [4.78, 4.21, 3.66], "La2": [4.64, 8.33, 8.77], "La3": [4.33, 10.48, 3.99], "La4": [0.31, 7.92, 4.21], "La5": [5.18, 3.74, 9.41], "La6": [7.48, 11.22, 8.01], "La7": [5.59, -0.11, 11.48], "La8": [0.71, 4.44, 2.29], "La9": [8.58, 6.7, 8.09], "La10": [9.68, 0.58, 11.57], "La11": [11.52, 8.8, 8.54], "La12": [2.45, 5.19, 6.98], "La13": [11.77, 4.0, 9.86], "La14": [10.41, 7.96, 0.88], "La15": [6.3, 6.34, 0.72], "La16": [2.99, 0.35, 8.51], "La17": [12.07, 11.17, 2.31], "La18": [8.87, 5.41, 3.88], "La19": [8.49, 3.2, 6.7], "La20": [7.99, 10.57, 2.6], "O21": [4.79, 10.36, 1.65], "O22": [6.49, 4.02, 1.76], "O23": [2.78, 7.4, 10.29], "O24": [6.23, 8.9, 3.96], "O25": [8.56, 5.87, 1.37], "O26": [8.06, 9.65, 6.59], "O27": [0.55, 6.13, 5.84], "O28": [2.44, 9.76, 0.33], "O29": [11.92, 0.78, 7.49], "O30": [6.97, 8.13, 9.32], "O31": [4.5, 5.45, 10.89], "O32": [4.48, 1.74, 5.13], "O33": [2.77, 1.44, 0.52], "O34": [9.53, 3.14, 4.54], "O35": [11.97, 8.89, 2.26], "O36": [10.41, 8.49, 6.34], "O37": [2.8, 3.29, 2.46], "O38": [3.59, 2.59, 7.53], "O39": [2.21, 9.66, 9.34], "O40": [0.2, 4.15, 7.41], "O41": [1.77, 1.69, 9.85], "O42": [11.02, 6.5, 8.27], "O43": [6.56, 6.21, 3.85], "O44": [0.2, 0.73, 0.2], "O45": [3.5, 8.15, 1.96], "O46": [9.35, 1.18, 7.39], "O47": [9.44, 8.17, 9.94], "O48": [12.16, 8.43, 10.85], "O49": [7.64, 8.42, 0.37], "O50": [4.57, 5.13, 5.78], "O51": [6.71, 3.13, 4.75], "O52": [9.6, 1.11, 2.65], "O53": [2.24, 4.91, 9.64], "O54": [4.41, 5.82, 2.05], "O55": [9.76, 5.34, 6.28], "O56": [11.77, 2.39, 3.24], "O57": [9.77, 10.25, 0.97], "O58": [2.67, 7.62, 7.2], "O59": [8.24, 7.52, 5.2], "O60": [10.84, 5.45, 0.23], "O61": [4.05, 9.81, 6.74], "O62": [7.81, 10.37, 10.43], "O63": [10.66, 1.94, 9.59], "O64": [0.79, 3.28, 0.23], "O65": [5.9, 7.36, 6.23], "O66": [2.18, 6.11, 0.66], "O67": [10.77, 6.39, 3.15], "O68": [6.58, 1.52, 6.77], "O69": [6.47, 0.42, 4.32], "O70": [4.89, 1.89, 2.09], "O71": [7.13, 4.95, 10.31], "O72": [6.96, 5.07, 7.14], "O73": [2.68, 8.84, 4.7], "O74": [7.47, 2.58, 9.24], "O75": [2.68, 0.6, 3.01], "O76": [1.42, 9.88, 6.72], "O77": [2.5, 3.5, 5.28], "O78": [9.9, 3.74, 2.1], "O79": [10.26, 10.76, 8.91], "O80": [7.21, 1.38, 1.05], "O81": [5.1, -0.34, 9.29], "O82": [2.03, 6.26, 3.23], "O83": [5.51, 2.39, 11.3], "O84": [0.24, 10.82, 4.57], "O85": [9.04, 3.42, 11.34], "O86": [2.29, 0.83, 6.03], "O87": [9.29, 4.47, 8.9], "O88": [9.38, 9.58, 4.1], "O89": [4.91, 8.66, 11.22], "Si90": [6.12, 2.6, 1.15], "Si91": [6.63, 7.56, 4.73], "Si92": [2.94, 5.83, 10.77], "Si93": [0.93, 11.26, 5.9], "Si94": [3.02, 6.6, 2.03], "Si95": [10.56, 0.88, 8.4], "Si96": [10.17, 2.49, 3.23], "Si97": [5.58, 5.83, 6.78], "Si98": [6.15, 1.7, 5.23], "Si99": [3.16, 2.26, 5.98], "Si100": [2.76, 8.93, 6.3], "Si101": [3.22, 1.8, 2.07], "Si102": [3.91, 9.25, 0.87], "Si103": [1.92, 8.78, 10.65], "Si104": [1.44, 1.59, 11.42], "Si105": [9.08, 8.95, 5.56], "Si106": [8.24, 3.81, 9.94], "Si107": [8.0, 8.72, 10.49], "Si108": [11.24, 5.53, 6.93], "Si109": [9.53, 4.71, 0.82], "H110": [4.75, 5.94, 8.18]}}, "gap_in_hse06_ev": 5.53, "gap_in_r2scan_ev": 4.51, "levels": [{"charges": "+1/0", "above_valence_edge_in_hse06_ev": 4.53, "below_conduction_edge_in_hse06_ev": 1.0, "above_valence_edge_in_r2scan_ev": 3.84}, {"charges": "0/−1", "above_valence_edge_in_hse06_ev": 3.23, "below_conduction_edge_in_hse06_ev": 2.3, "above_valence_edge_in_r2scan_ev": 3.18, "notes_on_hse06": ["Here a carrier lies mainly on the film's atoms beyond the defect's first neighbours at charge −1, in a trap that the film has anyway or that the defect made."]}, {"charges": "+1/−1", "above_valence_edge_in_hse06_ev": 3.88, "below_conduction_edge_in_hse06_ev": 1.65, "above_valence_edge_in_r2scan_ev": 3.51, "notes_on_hse06": ["Here a carrier lies mainly on the film's atoms beyond the defect's first neighbours at charge −1, in a trap that the film has anyway or that the defect made."]}], "vertical_levels": [{"from_charge": "0", "to_charge": "+1", "above_valence_edge_in_hse06_ev": 2.23, "below_conduction_edge_in_hse06_ev": 3.3}, {"from_charge": "0", "to_charge": "−1", "above_valence_edge_in_hse06_ev": 5.37, "below_conduction_edge_in_hse06_ev": 0.16}], "states_in_hse06": [{"charge": "+1", "unpaired_electrons": 0, "lowest_of_the_charges_tried_at_fermi_levels": "below 3.88 eV", "formation_energy_in_hse06_ev": 1.56, "formation_energy_in_r2scan_ev": 2.36, "correction_included_in_hse06_ev": 0.08, "bonds_of_the_added_H": "Si at 1.52, La at 2.46 Å", "unpaired_electrons_tried_in_either_method": [0], "starts": {"HSE06": 1, "r²SCAN": 9}, "largest_force_ev_per_angstrom": 0.038, "relaxed_positions_of_atoms_that_moved_over_0.15_angstrom": {"La2": [4.6, 8.46, 8.84], "La4": [0.49, 7.88, 4.09], "La5": [5.27, 3.6, 9.38], "La6": [7.56, 11.07, 7.98], "La9": [8.41, 6.59, 8.3], "La11": [11.19, 8.91, 8.39], "La12": [2.3, 5.2, 6.89], "La18": [9.0, 5.49, 3.82], "La20": [8.06, 10.65, 2.78], "O21": [4.59, 10.4, 1.62], "O26": [8.54, 9.04, 7.2], "O28": [2.25, 9.7, 0.33], "O29": [11.78, 0.5, 7.54], "O30": [6.85, 8.0, 9.47], "O31": [4.55, 5.55, 10.58], "O32": [4.4, 1.65, 5.22], "O35": [11.81, 9.0, 2.27], "O36": [10.73, 8.6, 5.96], "O39": [2.37, 9.72, 9.35], "O40": [0.08, 4.26, 7.42], "O42": [10.81, 6.64, 8.15], "O47": [9.33, 8.11, 10.05], "O48": [12.08, 8.52, 10.64], "O49": [7.5, 8.39, 0.44], "O50": [4.49, 5.29, 5.77], "O51": [6.58, 3.11, 4.88], "O55": [9.6, 5.36, 6.26], "O57": [9.61, 10.21, 0.99], "O58": [2.84, 7.55, 7.18], "O59": [8.4, 7.75, 4.9], "O65": [6.22, 7.29, 6.27], "O66": [2.28, 6.01, 0.54], "O67": [10.88, 6.38, 3.02], "O68": [6.58, 1.36, 6.78], "O72": [6.71, 4.89, 7.36], "O79": [10.01, 10.85, 9.0], "O82": [2.12, 6.19, 3.12], "O86": [2.18, 0.9, 6.18], "O88": [8.96, 10.28, 4.79], "O89": [4.77, 8.81, 11.16], "Si92": [2.96, 5.84, 10.62], "Si94": [3.09, 6.52, 1.91], "Si102": [3.76, 9.28, 0.83], "Si105": [9.2, 9.0, 5.7], "Si107": [7.88, 8.68, 10.58], "Si108": [11.09, 5.61, 6.9], "H110": [4.81, 6.15, 8.02]}}, {"charge": "0", "unpaired_electrons": 1, "carriers": "on or beside the defect", "formation_energy_in_hse06_ev": 6.1, "formation_energy_in_r2scan_ev": 6.2, "bonds_of_the_added_H": "Si at 1.69, La at 2.46, La at 2.53, La at 2.66 Å", "atoms_with_most_spin": [{"atom": "Si97", "spin": 0.34, "from_the_added_atom_angstrom": 1.7, "bonds": "O at 1.61, O at 1.65, H at 1.69, O at 1.69 Å"}, {"atom": "H110", "spin": 0.19}, {"atom": "La2", "spin": 0.13, "from_the_added_atom_angstrom": 2.7, "bonds": "O at 2.37, O at 2.38, O at 2.55, O at 2.59, O at 2.59, H at 2.66, O at 2.68, O at 2.70 Å"}], "other_minima": [{"uncorrected_energy_over_this_in_hse06_ev": -0.18, "unpaired_electrons": 1, "carriers": "some trapped elsewhere in the film"}, {"uncorrected_energy_over_this_in_hse06_ev": 0.52, "unpaired_electrons": 1, "carriers": "some trapped elsewhere in the film"}], "unpaired_electrons_tried_in_either_method": [1], "starts": {"HSE06": 3, "r²SCAN": 13}, "largest_force_ev_per_angstrom": 0.025, "relaxed_positions_of_atoms_that_moved_over_0.15_angstrom": {"La4": [0.52, 7.86, 4.09], "La6": [7.54, 10.98, 7.95], "La9": [8.35, 6.64, 8.25], "La11": [11.23, 8.9, 8.39], "La18": [9.06, 5.48, 3.8], "La19": [8.34, 3.21, 6.7], "La20": [8.08, 10.66, 2.81], "O21": [4.6, 10.4, 1.61], "O26": [8.56, 8.98, 7.11], "O28": [2.25, 9.68, 0.36], "O29": [11.72, 0.53, 7.5], "O31": [4.55, 5.62, 10.69], "O32": [4.4, 1.57, 5.26], "O35": [11.79, 8.99, 2.28], "O36": [10.79, 8.67, 5.93], "O39": [2.35, 9.72, 9.37], "O40": [0.1, 4.28, 7.43], "O42": [10.8, 6.67, 8.12], "O43": [6.81, 6.35, 3.51], "O46": [9.23, 1.25, 7.46], "O48": [12.06, 8.54, 10.66], "O50": [4.52, 5.51, 5.72], "O51": [6.53, 3.13, 4.94], "O55": [9.61, 5.36, 6.25], "O57": [9.62, 10.21, 1.0], "O59": [8.55, 7.88, 4.64], "O65": [6.53, 7.16, 6.02], "O67": [10.95, 6.32, 3.01], "O68": [6.6, 1.3, 6.77], "O69": [6.36, 0.49, 4.21], "O72": [6.62, 4.94, 7.44], "O77": [2.65, 3.54, 5.29], "O79": [10.0, 10.82, 8.97], "O84": [0.39, 10.84, 4.53], "O86": [2.15, 0.96, 6.21], "O88": [8.98, 10.41, 4.85], "O89": [4.78, 8.79, 11.16], "Si91": [6.89, 7.63, 4.48], "Si97": [5.55, 6.05, 6.83], "Si105": [9.26, 9.05, 5.63], "Si108": [11.1, 5.61, 6.89], "H110": [4.46, 5.77, 8.08]}}, {"charge": "−1", "unpaired_electrons": 0, "carriers": "some trapped elsewhere in the film", "lowest_of_the_charges_tried_at_fermi_levels": "above 3.88 eV", "formation_energy_in_hse06_ev": 9.33, "formation_energy_in_r2scan_ev": 9.38, "correction_included_in_hse06_ev": 0.17, "bonds_of_the_added_H": "La at 2.37, La at 2.39, La at 2.69 Å", "shortest_new_or_shortened_unbridged_contacts_between_the_films_cations": ["Si91–Si97 at 2.30 Å"], "trapped_pairs": [{"what": "a pair of electrons", "mainly_on": [{"atom": "Si91", "share": 0.2, "from_the_added_atom_angstrom": 5.3, "bonds": "O at 1.60, O at 1.62, O at 1.72, Si at 2.30 Å"}, {"atom": "Si97", "share": 0.17, "from_the_added_atom_angstrom": 3.1, "bonds": "O at 1.62, O at 1.62, O at 1.65, Si at 2.30 Å"}]}], "other_minima": [{"uncorrected_energy_over_this_in_hse06_ev": 0.52, "unpaired_electrons": 0, "carriers": "on or beside the defect"}, {"uncorrected_energy_over_this_in_hse06_ev": 1.45, "unpaired_electrons": 2}], "unpaired_electrons_tried_in_either_method": [0, 2], "starts": {"HSE06": 3, "r²SCAN": 26}, "largest_force_ev_per_angstrom": 0.035, "relaxed_positions_of_atoms_that_moved_over_0.15_angstrom": {"La2": [4.68, 8.05, 8.98], "La4": [0.54, 7.94, 4.09], "La5": [4.48, 3.52, 9.81], "La6": [7.56, 11.09, 8.03], "La7": [5.62, -0.27, 11.47], "La8": [0.74, 4.49, 2.12], "La9": [8.23, 6.48, 8.22], "La11": [10.99, 8.85, 8.32], "La12": [2.62, 5.28, 6.87], "La16": [3.26, 0.18, 8.4], "La17": [12.23, 11.29, 2.23], "La18": [9.07, 5.56, 3.77], "La19": [8.34, 3.23, 6.4], "La20": [8.07, 10.74, 2.78], "O21": [4.39, 10.52, 1.58], "O22": [6.37, 3.9, 1.81], "O23": [2.52, 7.36, 10.23], "O24": [6.3, 9.04, 3.48], "O25": [8.66, 5.83, 1.14], "O26": [8.59, 8.97, 7.16], "O27": [0.65, 6.35, 5.95], "O28": [2.16, 9.67, 0.3], "O29": [11.51, 0.09, 7.36], "O30": [6.88, 7.48, 9.97], "O31": [4.42, 5.63, 10.91], "O32": [4.28, 1.28, 5.64], "O33": [2.45, 1.28, 1.0], "O34": [9.26, 3.12, 4.25], "O35": [11.82, 9.07, 2.24], "O36": [10.71, 8.58, 5.86], "O38": [3.43, 2.68, 7.67], "O39": [2.53, 9.69, 9.35], "O40": [0.36, 4.33, 7.43], "O41": [2.46, 1.53, 10.11], "O42": [10.71, 6.5, 8.15], "O43": [6.95, 6.42, 3.15], "O44": [0.17, 0.72, 0.0], "O45": [3.28, 8.26, 2.08], "O46": [9.26, 1.35, 7.37], "O47": [9.36, 8.04, 10.03], "O48": [12.02, 8.67, 10.51], "O49": [7.76, 8.36, 0.65], "O50": [4.64, 5.74, 5.62], "O51": [6.27, 3.01, 4.95], "O52": [9.77, 1.14, 2.47], "O53": [2.25, 4.78, 9.85], "O54": [4.48, 5.99, 2.06], "O55": [9.97, 5.17, 6.04], "O56": [11.78, 2.54, 3.31], "O58": [2.95, 7.59, 7.3], "O59": [8.44, 7.88, 4.64], "O60": [10.99, 5.49, 0.11], "O61": [4.24, 9.79, 6.59], "O62": [7.66, 10.07, 10.42], "O63": [11.08, 1.91, 9.33], "O64": [0.86, 3.24, 0.05], "O65": [6.11, 7.36, 7.36], "O67": [10.97, 6.4, 2.97], "O68": [6.56, 1.48, 6.96], "O69": [6.32, 0.36, 4.5], "O70": [4.79, 1.9, 2.44], "O71": [6.78, 4.24, 10.36], "O72": [7.27, 5.45, 6.2], "O73": [2.84, 8.61, 4.75], "O74": [7.8, 1.74, 9.86], "O75": [2.63, 0.73, 3.43], "O76": [1.65, 9.83, 6.71], "O77": [2.84, 3.52, 5.26], "O78": [10.04, 3.79, 1.94], "O79": [9.91, 10.91, 8.97], "O80": [7.06, 1.22, 1.31], "O81": [5.28, -0.51, 9.25], "O82": [2.13, 6.14, 3.28], "O83": [5.26, 2.11, 11.57], "O84": [0.52, 10.65, 4.44], "O85": [9.26, 3.44, 11.15], "O86": [1.87, 1.09, 6.31], "O87": [8.72, 4.08, 8.67], "O88": [8.96, 10.4, 4.84], "O89": [4.73, 8.61, 11.35], "Si90": [5.96, 2.44, 1.36], "Si91": [6.8, 7.68, 4.16], "Si93": [0.91, 11.08, 5.89], "Si96": [10.19, 2.55, 3.09], "Si97": [6.02, 6.51, 5.98], "Si98": [5.92, 1.55, 5.49], "Si99": [3.05, 2.23, 6.15], "Si100": [2.96, 8.84, 6.32], "Si101": [3.13, 1.82, 2.37], "Si102": [3.64, 9.29, 0.89], "Si103": [1.8, 8.84, 10.48], "Si106": [8.06, 3.33, 9.96], "Si107": [7.95, 8.49, 10.72], "Si109": [9.67, 4.73, 0.65], "H110": [4.45, 5.44, 8.38]}}]}